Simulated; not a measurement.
{"step": "MoF5* → MoF4* + F*", "face": "Mo₃Si(110)", "about": "Part of a network of reactions for the thermal atomic layer deposition of Mo3Si on itself. The slab was cut from the crystal at rev-vdW-DF2's lattice (a = 4.891 Å), and is 6.7 Å thick, with its lowest 44% of atoms held and Si outermost. In rev-vdW-DF2 it had the lowest surface energy of 15 endings of 5 low-index faces that aren't polar, each in its smallest cell, at chemical potentials midway between those of the film's equilibria with its two neighbouring solids. In rev-vdW-DF2's tests of this slab with Cl, CO and an adatom, a finer k-mesh than the energies' moved an energy of adsorption by up to 0.008 eV (0.5%), a wider cell (where the site was the same) by 0.005 eV (0.3%), and more held layers by 0.05 eV (3.1%), where the percentages are of those energies' mean size.", "method": "Plane-wave PAW DFT in our DFT code. rev-vdW-DF2 made the structures and vibrations, from starts that learned potentials proposed, and r²SCAN+rVV10, optB88-vdW and RPBE are single points on those structures. optB88-vdW is close kin to rev-vdW-DF2, so their agreement shows little, and RPBE has no dispersion, so it binds large fragments too weakly. A star marks what is adsorbed. Each fragment is alone in its cell on a clean face, where a film that grows is crowded and rough. Energies are electronic, with no zero-point energy unless they say so. The slab is Mo48Si24, with its lowest 32 atoms held, in a cell of 1.35 nm² by 22.5 Å, with a dipole correction. Its k-mesh is 2×2 shifted for structures and 3×3 shifted for energies, which are extrapolated from a Gaussian smearing of 0.2 eV. Each energy had a search for lower electronic states. rev-vdW-DF2's also tested for a magnet, and the other methods have spin only where it found one. Wavenumbers are with the slab held still, so by the reduced mass the stretch of a bond to one of its atoms is too low, by up to about half where that atom is much the lighter. Reactants and products are each at their lowest found, and apart, from runs that aren't among those timed here. For a metal complex that any cycle doses, a whole silane, H2, O2, O3 and N2O, that is only among the forms in which it lands from the gas. Free molecules and solids were relaxed in rev-vdW-DF2 too, in cells and meshes of their own, and each method has one cutoff for them and the slab. Atoms count as bonded within 1.22 times the sum of their covalent radii plus 0.1 Å, and hollows of different stacking aren't told apart.", "search": "The learned potential PET-MAD began 18 scans and 40 guesses with the bonds half made, and refined the lowest, which it also tried at 24 other places. Another learned potential climbed from 32 copies of the lowest tops. DFT tried 2 of the lowest paths, and a lower one may exist. Moves between sites and conformers are taken to be faster than the step. One calculator jumped between all these structures, which is the likely cause of any warning on its trajectory's energy.", "known_errors": ["Against 15 barriers of small molecules on Ru, Rh, Ir and NiAl, derived from measurements (three are those of functionals that match molecular beams, one of them RPBE), the mean absolute error was 0.41 eV (46% of the mean size) in rev-vdW-DF2, 0.50 (55%) in r²SCAN+rVV10, 0.35 (39%) in optB88-vdW and 0.16 (18%) in RPBE. On average rev-vdW-DF2 put the 7 from the gas 0.56 eV (77%) too low, the 5 splittings on the surface 0.29 eV (31%) too low and the 3 recombinations 0.28 eV (22%) too high. In rev-vdW-DF2, 29 differences between them of over 0.2 eV (0.87 on average) were 58% off, and 86% had the right sign. So rev-vdW-DF2 missed our pass mark (0.2 eV and 25%, with differences under 50% off and 85% right in sign). RPBE met it. Trends between faces are barely tested. No measured case had a halogen, a precursor or a large ligand, or was on Mo or a silicide.", "In all 26 whole reactions that were checked against tabulated enthalpies (of metal halides, carbonyls and RuO₄), all four methods put the way from the gaseous precursor to the film too far uphill, by a mean 1.6 to 1.9 eV a molecule (47% to 57% of the mean size). Their spread doesn't show this error, and how it's shared among the steps is unknown.", "A random 162 steps were searched again on PET-MAD alone, about three times as hard and from another seed. In rev-vdW-DF2 its top was over 0.1 eV lower (about 14% of a typical barrier) in 24, and that much higher in 11. Only 10 of the lower ones were converged saddles that lead to the products, and those were at most 0.5 eV lower.", "As a test of the program alone, VASP made r²SCAN+rVV10 single points on the same structures for 1099 steps of smaller fragments without spin. Its barriers differed from our DFT code's by a mean 0.004 eV (0.6% of their mean size), and by at most 0.03."], "outcome": "The top is a saddle that was converged on DFT's forces, with a negative curvature along its mode. DFT relaxations from its two sides gave the structures before and after it. Those could stop at 0.05 eV/Å, so either may be a shelf and no true minimum.", "top_above_the_reactants_eV": {"rev-vdW-DF2": 0.21, "r²SCAN+rVV10": 0.23, "optB88-vdW": 0.21, "RPBE": 0.12, "range": "0.11 eV, 57% of their mean size (0.02 eV without RPBE)"}, "top_above_the_free_molecule_eV": {"rev-vdW-DF2": -2.69, "r²SCAN+rVV10": -2.9, "optB88-vdW": -2.7, "RPBE": -1.36, "range": "1.54 eV, 64% of their mean size (0.21 eV without RPBE)", "signs": "agree"}, "reaction_energy_eV": {"rev-vdW-DF2": -0.73, "r²SCAN+rVV10": -0.6, "optB88-vdW": -0.73, "RPBE": -0.98, "range": "0.38 eV, 50% of their mean size (0.13 eV without RPBE)", "signs": "agree"}, "rates": {"about": "By transition-state theory, at kT/h over the highest in free energy of the top and the two sides, with no tunnelling, diffusion or count of equivalent paths. Where two fragments meet, a constant is per site, and is to be multiplied by both coverages. The adsorbate's atoms vibrate harmonically on a rigid slab, with imaginary modes and those under 50 cm⁻¹ raised to that, which understates the entropy of what is loosely bound.", "°C": [200, 300, 400], "forward": {"rev-vdW-DF2_zero_point_change_to_the_top_eV": -0.02, "rev-vdW-DF2_prefactor_over_the_top_at_300_°C_per_s": "1.1e+13", "log10_rate_constant_per_s": {"rev-vdW-DF2": [11.0, 11.4, 11.7], "r²SCAN+rVV10": [10.8, 11.2, 11.5], "optB88-vdW": [10.9, 11.3, 11.6], "RPBE": [12.0, 12.2, 12.3], "range": [1.2, 1.0, 0.8], "range_without_RPBE": [0.2, 0.2, 0.2]}}, "backward": {"rev-vdW-DF2_zero_point_change_to_the_top_eV": 0.0, "rev-vdW-DF2_prefactor_over_the_top_at_300_°C_per_s": "1.3e+12", "log10_rate_constant_per_s": {"rev-vdW-DF2": [2.1, 3.9, 5.1], "r²SCAN+rVV10": [3.3, 4.8, 5.9], "optB88-vdW": [2.0, 3.8, 5.0], "RPBE": [0.4, 2.5, 3.9], "range": [2.9, 2.3, 2.0], "range_without_RPBE": [1.3, 1.0, 0.9]}}, "from_the_gas": {"about": "Of an ideal gas that is trapped at every collision, and then either leaves or takes this step, on 15 sites a nm².", "collisions_per_site_and_s_at_10_Pa": [5800.0, 5300.0, 4900.0], "log10_chance_per_collision": {"rev-vdW-DF2": [0.0, 0.0, 0.0], "r²SCAN+rVV10": [0.0, 0.0, 0.0], "optB88-vdW": [0.0, 0.0, 0.0], "RPBE": [0.0, 0.0, 0.0], "range": [0.0, 0.0, 0.0], "range_without_RPBE": [0.0, 0.0, 0.0]}}}, "in_rev-vdW-DF2": {"apart": {"MoF5*": "Mo to 3 Mo and 3 Si; F to 1 Mo; F to 1 Si (×3)", "MoF4*": "Mo to 3 Mo and 3 Si; F to 1 Si (×3)", "F*": "F to 1 Si"}, "along_the_path": {"before": {"eV_against_the_top_on_the_structures_mesh": -0.2, "parting_Mo1–F4_Å": 2.22, "bonded": "Mo to 3 Mo and 3 Si; F to 1 Mo; F to 1 Si (×3)"}, "top": {"eV_against_the_top_on_the_structures_mesh": 0.0, "parting_Mo1–F4_Å": 2.96, "bonded": "Mo to 3 Mo and 3 Si; F to 1 Mo; F to 1 Si (×3)"}, "after": {"eV_against_the_top_on_the_structures_mesh": -0.29, "parting_Mo1–F4_Å": 3.45, "bonded": "Mo to 3 Mo and 2 Si; F to 1 Mo; F to 1 Si (×2); F to 1 Mo and 1 Si"}}, "at_the_top": {"bonds_to_the_slab_Å": {"Mo1–Mo(s)": [2.48, 2.98, 2.98], "Mo1–Si(s)": [2.81, 2.83, 2.98], "F2–Mo(s)": [2.12], "F3–Si(s)": [1.71], "F4–Si(s)": [1.65], "F5–Si(s)": [1.74]}, "own_bonds_Å": {"Mo1–F2": 2.04, "Mo1–F3": 2.23, "Mo1–F5": 2.26, "Mo1–F6": 1.89}, "bader_charge_e": -2.37, "bader_charges_e": {"Mo1": 1.38, "F2": -0.65, "F3": -0.84, "F4": -0.86, "F5": -0.83, "F6": -0.57}, "work_function_eV": {"clean": 4.7, "with_it": 5.59}, "d_band_centre_of_the_bonded_atoms_when_clean_eV": -0.36, "largest_move_of_a_slab_atom_Å": 0.18, "wavenumbers_cm-1": "60i 75 103 123 127 130 155 158 195 214 237 286 353 448 488 513 581 615", "structure_Å": "Mo1 0.00 0.00 1.18; F2 -1.19 -1.60 1.63; F3 1.35 1.70 1.70; F4 -2.72 1.02 1.76; F5 1.52 -1.57 1.74; F6 -0.27 0.34 3.02; Mo(s) -0.64 1.35 -1.40; Mo(s) 1.37 -0.06 -1.47; Mo(s) -1.13 -1.44 -0.48; Si(s) 1.43 2.18 0.07; Si(s) 1.38 -2.21 0.12; Si(s) -2.72 0.64 0.16"}}, "notes": ["Past the top further bonds part, to give MoF3* + 2 F*, so the path doesn't end at the equation's products, and any backward rate follows only from detailed balance."], "doubts": ["Some of these results are doubtful; see the notes after them."], "notes_on_the_results": {"doubts": ["MoF4* is 0.25 eV higher in rev-vdW-DF2 in the lowest pose found with no bond past the usual limit."]}, "run_times": ["a search for a fragment's poses with the learned potential PET-MAD (78 atoms): 1,354 s on 16 vCPUs (AMD EPYC).", "a search for a step's saddles with the learned potential PET-MAD (78 atoms): 873 s on 16 vCPUs (AMD EPYC).", "rev-vdW-DF2 search for a saddle and its ends in our DFT code, with the learned potential PET-MAD choosing the steps, 2 runs (78 atoms): 316 to 770 s each on 16 vCPUs (AMD EPYC).", "rev-vdW-DF2 relaxation of a slab in our DFT code (72 atoms): 31 s on 16 vCPUs (AMD EPYC).", "rev-vdW-DF2 single point on a slab in our DFT code, with a search for lower electronic states, 3 runs (72 to 78 atoms): 19 to 504 s each on 16 vCPUs (AMD EPYC).", "r²SCAN+rVV10 single point on a slab in our DFT code, with a search for lower electronic states, 2 runs (72 to 78 atoms): 95 to 216 s each on 16 vCPUs (AMD EPYC).", "optB88-vdW single point on a slab in our DFT code, with a search for lower electronic states, 2 runs (72 to 78 atoms): 30 to 83 s each on 16 vCPUs (AMD EPYC).", "RPBE single point on a slab in our DFT code, with a search for lower electronic states, 2 runs (72 to 78 atoms): 39 to 58 s each on 16 vCPUs (AMD EPYC).", "searches for saddles and their ends with a learned potential, and not DFT (78 atoms): 22 s on one shared H100.", "rev-vdW-DF2 force constants of an adsorbate by finite differences in our DFT code (78 atoms): 574 s on 16 vCPUs (AMD EPYC)."]}